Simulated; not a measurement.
{"material": "amorphous SiO₂/largely crystalline HfO₂ with an oxide layer of 75% La and 25% Sn", "family": "dipole layers between amorphous silica and largely crystalline hafnia", "design": {"dopant": "Sn", "codopant": "La", "share": 75}, "added_cations_1e14_per_cm2": {"La": 5.44, "Sn": 1.81}, "method": "Learned potentials made this structure. NEP89 quenched the two films, and PET-MAD relaxed them, and then, with every mass set to 25 u, melted the middle of the stack at 5000 K, held it at 3200 K for 4.5 ps, cooled it to 1400 K in 9 ps and then to 100 K, and relaxed it. r²SCAN at 500 eV (PAW, Γ point, dipole correction) then relaxed it for up to 12 steps, towards 0.12 eV/Å. Atoms tagged 0 stayed where the potentials put them, and those tagged 2 moved as one body. The undoped stacks' and crystalline oxides' values were calculated beforehand in the DFT code, with the same PAW files. A threshold shift is the vacuum step of a blank, which is the same stack with a layer of HfO₂, less this stack's.", "check_against_measurements": "This method missed its check: for six elements, differences between mean shifts were 0.32 V off, where 0.25 was allowed and predicting no change gives 0.44. That supports a large change's direction, and not its size. The other quantities are unchecked. No measured shift was compared for Sn.", "limits": "There is no silicon channel, gate metal or fixed charge, and the layer was put at the interface by hand. The potentials have no explicit long-range electrostatics. PET-MAD's energies favour large dipoles more than r²SCAN's do, so it probably exaggerates differences between layers. The slab's free faces can set its gap. The melt's height is fixed by an assumed volume for each oxide, which the added thickness mostly repeats.", "note": "This is one small glass. Its step scatters from glass to glass by 0.6 to 1.2 V, depending on the layer, so only the mean of many is a prediction. A state's shares are as the DFT code divides it among the atoms, and another division would give other shares.", "zero_of_the_shifts": "The blank only adds HfO₂ to HfO₂, which should shift nothing, yet its vacuum step lies 0.26 ± 0.05 V from that of the stack with no layer, for an unknown cause. So the zero of these shifts is unsure by about that much, and those from the blank were mostly more negative than the measured ones.", "threshold_shift_of_all_cells_V": {"mean": -0.511, "standard_error": 0.065, "cells": 123, "mean_from_the_stack_with_no_layer": -0.237}, "r2SCAN": {"vacuum_step_hafnia_less_silica_eV": 0.303, "slab_gap_eV": 4.199, "highest_filled_state_shares": {"Si": 0.0, "O": 0.95, "Hf": 0.04, "La": 0.0, "Sn": 0.0}, "lowest_empty_state_shares": {"Si": 0.03, "O": 0.49, "Hf": 0.1, "La": 0.22, "Sn": 0.16}, "threshold_shift_V": -0.7, "largest_force_left_eV_per_angstrom": 0.052, "dopants": {"La": {"effective_coordination_number": 5.22, "oxygen_bond_angstrom": 2.434, "share_of_its_oxygens_on_Si": 0.29, "share_of_its_oxygens_on_Hf": 0.62}, "Sn": {"effective_coordination_number": 5.22, "oxygen_bond_angstrom": 2.048, "share_of_its_oxygens_on_Si": 0.25, "share_of_its_oxygens_on_Hf": 0.58}}, "Si_O_Si_bridges": 43, "oxygens_on_one_Si": 10, "O_O_bonds": 0}, "structure_from_the_learned_potentials": {"cell_angstrom": [10.5, 10.5, 30.0], "elements": "Si O O Si Si Si Si O O Si Si O Si O O O O O O Si O O Si O O O O Si O Si O Si O O O O O O Si O O O Si O Si O Si Si O Si O Si Si O O Si O O O O O O O Si O Si O O O O O O O O O O Hf O O O O O O Hf Hf O Hf Hf Hf Hf O Hf O O Hf Hf Hf O O O O O O Hf Hf O O O O O O O Hf O O Hf O O O O O Hf O Hf O O O O O O O Hf O Hf O Hf Hf O O O Hf O Hf Hf O O O La La Sn O O O La O O O O La Sn O La O O La", "tags": "111001111100101010001101100110101000101010111000011100101001101101110101111211211211111112111211211121221121112122111221211122121221121121112211111111111111111111111", "positions_angstrom": [[0.412, 0.597, 12.887], [4.421, 4.959, 10.337], [3.732, 6.114, 12.762], [3.596, 3.694, 6.44], [5.059, 10.08, 8.26], [10.498, 3.483, 12.377], [3.497, 6.018, 11.17], [8.06, 0.454, 11.266], [10.014, 1.951, 12.681], [3.977, 2.51, 14.787], [6.963, 6.134, 8.027], [6.933, 4.547, 8.318], [9.21, 9.964, 10.807], [4.485, 0.013, 5.049], [9.229, 4.336, 12.961], [4.47, 0.942, 7.563], [4.003, 2.416, 13.127], [0.477, 1.61, 7.707], [4.698, 9.013, 7.112], [1.615, 8.083, 6.898], [6.656, 4.134, 12.936], [10.325, 5.913, 9.151], [4.222, 6.594, 6.392], [10.405, 3.96, 10.859], [7.866, 3.692, 10.674], [10.227, 4.294, 7.049], [6.672, 10.283, 8.426], [4.671, 8.792, 11.059], [4.544, 9.772, 9.754], [5.058, 1.201, 6.046], [0.777, 4.624, 15.142], [3.952, 9.093, 5.648], [9.978, 10.493, 9.501], [4.401, 7.62, 5.112], [2.312, 8.982, 5.689], [0.42, 6.954, 6.826], [8.269, 4.663, 15.549], [8.428, 6.353, 7.324], [4.28, 3.505, 9.597], [5.656, 6.439, 7.135], [10.427, 9.871, 11.925], [4.059, 3.789, 7.987], [2.713, 2.383, 12.118], [3.264, 2.648, 10.603], [7.181, 3.253, 9.25], [4.502, 2.638, 5.596], [7.608, 0.792, 7.527], [0.862, 3.185, 7.524], [8.03, 2.126, 8.399], [7.431, 7.497, 10.776], [4.488, 3.946, 15.327], [0.809, 4.905, 9.946], [9.959, 5.845, 7.565], [2.048, 3.235, 6.423], [8.72, 8.426, 10.629], [10.395, 0.1, 7.96], [6.898, 7.011, 9.347], [1.39, 3.783, 8.95], [3.802, 5.15, 5.791], [1.917, 0.972, 12.33], [4.156, 9.427, 12.442], [8.996, 0.065, 7.098], [0.91, 7.817, 15.361], [7.881, 4.631, 12.029], [0.916, 9.347, 7.699], [1.272, 3.317, 15.935], [5.705, 2.699, 9.704], [3.055, 9.673, 14.763], [6.688, 1.162, 6.211], [1.945, 5.701, 10.75], [2.917, 7.122, 7.307], [7.751, 6.214, 11.727], [9.037, 7.615, 21.19], [3.721, 2.162, 20.82], [9.975, 5.814, 20.021], [6.67, 0.212, 24.951], [10.183, 6.332, 14.895], [2.94, 9.538, 18.304], [8.6, 5.988, 23.311], [1.224, 3.709, 20.271], [6.555, 3.053, 17.499], [9.864, 3.948, 22.569], [4.66, 7.245, 18.834], [9.958, 0.7, 18.866], [0.668, 4.972, 18.655], [1.24, 1.132, 18.113], [2.837, 0.84, 19.347], [7.569, 3.264, 19.332], [0.13, 2.36, 21.614], [5.197, 5.789, 23.82], [7.068, 5.38, 19.031], [5.484, 2.341, 21.905], [6.427, 8.119, 20.916], [3.51, 9.38, 23.779], [6.842, 9.974, 20.315], [10.248, 5.893, 22.017], [7.536, 7.567, 22.604], [3.338, 10.044, 20.843], [0.789, 8.449, 20.214], [5.738, 9.789, 18.695], [6.582, 4.79, 24.794], [1.914, 3.887, 17.341], [0.302, 7.489, 23.075], [5.43, 9.831, 23.76], [5.617, 6.019, 20.311], [9.218, 2.278, 20.092], [7.344, 2.655, 22.861], [6.27, 5.963, 22.168], [3.961, 4.896, 20.056], [3.532, 7.404, 21.455], [1.922, 2.452, 22.695], [6.496, 1.473, 19.733], [2.674, 0.523, 22.523], [5.995, 7.859, 23.931], [6.251, 3.842, 20.695], [9.65, 7.84, 19.111], [1.966, 6.428, 18.771], [6.315, 0.244, 22.143], [4.556, 4.075, 22.797], [8.874, 9.874, 20.119], [3.443, 6.52, 24.322], [2.84, 4.062, 21.587], [10.051, 9.424, 17.78], [2.814, 8.035, 19.683], [8.478, 9.246, 23.222], [9.822, 0.78, 22.666], [6.276, 9.882, 16.342], [8.834, 2.376, 24.9], [1.614, 3.492, 12.656], [1.77, 5.614, 22.288], [4.39, 1.266, 23.347], [5.772, 8.064, 17.338], [4.148, 1.755, 18.003], [8.112, 0.904, 23.781], [7.674, 7.823, 18.048], [10.16, 9.283, 21.96], [8.236, 4.031, 23.996], [6.799, 9.935, 13.713], [0.992, 0.77, 20.589], [9.096, 4.023, 17.971], [2.393, 7.647, 23.078], [1.388, 9.578, 22.827], [5.955, 1.031, 17.561], [8.009, 5.837, 17.189], [0.248, 10.442, 14.334], [5.972, 6.017, 16.736], [8.375, 7.232, 15.397], [8.484, 9.648, 15.438], [7.004, 1.599, 12.849], [8.602, 2.823, 16.276], [0.02, 2.306, 16.092], [0.164, 6.755, 13.097], [8.341, 1.191, 17.647], [1.568, 9.979, 16.368], [2.428, 2.328, 15.277], [5.055, 7.887, 15.338], [3.708, 7.545, 10.627], [9.971, 6.457, 17.562], [1.879, 8.145, 13.224], [4.984, 9.714, 14.453], [6.171, 8.274, 11.399], [5.657, 5.808, 14.338], [4.971, 1.306, 15.261], [7.961, 1.555, 14.918], [4.329, 4.273, 17.741]]}, "structure_after_r2SCAN": {"cell_angstrom": [10.5, 10.5, 30.0], "elements": "Si O O Si Si Si Si O O Si Si O Si O O O O O O Si O O Si O O O O Si O Si O Si O O O O O O Si O O O Si O Si O Si Si O Si O Si Si O O Si O O O O O O O Si O Si O O O O O O O O O O Hf O O O O O O Hf Hf O Hf Hf Hf Hf O Hf O O Hf Hf Hf O O O O O O Hf Hf O O O O O O O Hf O O Hf O O O O O Hf O Hf O O O O O O O Hf O Hf O Hf Hf O O O Hf O Hf Hf O O O La La Sn O O O La O O O O La Sn O La O O La", "tags": "111001111100101010001101100110101000101010111000011100101001101101110101111211211211111112111211211121221121112122111221211122121221121121112211111111111111111111111", "positions_angstrom": [[0.331, 0.605, 12.87], [4.385, 4.919, 10.345], [3.688, 6.132, 12.733], [3.596, 3.694, 6.44], [5.059, 10.08, 8.26], [10.444, 3.497, 12.351], [3.476, 6.013, 11.146], [8.0, 0.428, 11.239], [9.967, 1.966, 12.621], [3.823, 2.496, 14.733], [6.963, 6.134, 8.027], [6.933, 4.547, 8.318], [9.165, 9.95, 10.794], [4.485, 0.013, 5.049], [9.176, 4.353, 12.936], [4.47, 0.942, 7.563], [3.931, 2.404, 13.074], [0.477, 1.61, 7.707], [4.698, 9.013, 7.112], [1.615, 8.083, 6.898], [6.582, 4.079, 12.874], [10.327, 5.927, 9.14], [4.222, 6.594, 6.392], [10.351, 3.989, 10.833], [7.847, 3.671, 10.655], [10.227, 4.294, 7.049], [6.672, 10.283, 8.426], [4.628, 8.779, 11.042], [4.53, 9.782, 9.748], [5.058, 1.201, 6.046], [0.644, 4.663, 14.999], [3.952, 9.093, 5.648], [9.947, 10.476, 9.487], [4.401, 7.62, 5.112], [2.312, 8.982, 5.689], [0.42, 6.954, 6.826], [8.008, 4.635, 15.489], [8.428, 6.353, 7.324], [4.258, 3.476, 9.592], [5.656, 6.439, 7.135], [10.39, 9.871, 11.893], [4.059, 3.789, 7.987], [2.64, 2.365, 12.068], [3.235, 2.587, 10.556], [7.167, 3.246, 9.24], [4.502, 2.638, 5.596], [7.608, 0.792, 7.527], [0.862, 3.185, 7.524], [8.03, 2.126, 8.399], [7.388, 7.488, 10.78], [4.35, 3.923, 15.272], [0.791, 4.908, 9.94], [9.959, 5.845, 7.565], [2.048, 3.235, 6.423], [8.686, 8.406, 10.628], [10.395, 0.1, 7.96], [6.877, 7.017, 9.337], [1.39, 3.783, 8.95], [3.802, 5.15, 5.791], [1.847, 0.965, 12.32], [4.069, 9.421, 12.401], [8.996, 0.065, 7.098], [0.768, 7.765, 15.332], [7.821, 4.602, 12.011], [0.916, 9.347, 7.699], [1.086, 3.346, 15.811], [5.691, 2.68, 9.689], [2.873, 9.634, 14.711], [6.688, 1.162, 6.211], [1.919, 5.714, 10.743], [2.917, 7.122, 7.307], [7.666, 6.188, 11.717], [8.741, 7.515, 21.15], [3.435, 2.054, 20.789], [9.697, 5.72, 19.967], [6.361, 0.121, 24.902], [9.993, 6.349, 14.835], [2.656, 9.468, 18.269], [8.291, 5.897, 23.262], [0.943, 3.606, 20.206], [6.32, 2.966, 17.441], [9.555, 3.857, 22.52], [4.38, 7.128, 18.767], [9.695, 0.607, 18.807], [0.401, 4.886, 18.605], [0.958, 1.088, 18.045], [2.544, 0.768, 19.302], [7.31, 3.193, 19.276], [-0.179, 2.263, 21.577], [4.888, 5.697, 23.771], [6.81, 5.297, 18.985], [5.15, 2.301, 21.925], [6.152, 8.006, 20.842], [3.201, 9.288, 23.73], [6.548, 9.875, 20.277], [9.937, 5.806, 21.974], [7.227, 7.475, 22.555], [3.037, 9.948, 20.793], [0.519, 8.354, 20.195], [5.437, 9.685, 18.665], [6.273, 4.698, 24.745], [1.688, 3.888, 17.243], [-0.007, 7.398, 23.026], [5.121, 9.74, 23.711], [5.345, 5.92, 20.262], [8.953, 2.202, 20.018], [7.035, 2.564, 22.812], [5.969, 5.856, 22.118], [3.679, 4.8, 20.022], [3.252, 7.312, 21.416], [1.613, 2.36, 22.646], [6.345, 1.346, 19.568], [2.365, 0.432, 22.474], [5.686, 7.768, 23.882], [5.958, 3.721, 20.62], [9.391, 7.759, 19.075], [1.692, 6.339, 18.771], [6.006, 0.153, 22.094], [4.247, 3.984, 22.748], [8.585, 9.779, 20.067], [3.134, 6.428, 24.273], [2.517, 3.983, 21.514], [9.837, 9.331, 17.75], [2.55, 7.952, 19.647], [8.169, 9.154, 23.173], [9.513, 0.689, 22.617], [6.027, 9.835, 16.32], [8.525, 2.284, 24.851], [1.573, 3.509, 12.577], [1.461, 5.523, 22.239], [4.081, 1.174, 23.298], [5.532, 7.998, 17.313], [3.879, 1.689, 17.986], [7.803, 0.813, 23.732], [7.434, 7.751, 18.007], [9.857, 9.188, 21.924], [7.927, 3.94, 23.946], [6.61, 9.906, 13.697], [0.702, 0.686, 20.531], [8.845, 3.955, 17.899], [2.084, 7.556, 23.029], [1.079, 9.487, 22.778], [5.677, 0.976, 17.549], [7.783, 5.774, 17.157], [0.084, 10.457, 14.307], [5.758, 5.962, 16.698], [8.173, 7.215, 15.333], [8.264, 9.686, 15.41], [6.77, 1.546, 12.741], [8.389, 2.781, 16.179], [-0.184, 2.368, 15.932], [-0.04, 6.836, 13.045], [8.196, 1.09, 17.452], [1.349, 9.912, 16.32], [2.253, 2.363, 15.163], [4.87, 7.839, 15.297], [3.714, 7.517, 10.557], [9.742, 6.388, 17.512], [1.771, 8.085, 13.185], [4.807, 9.681, 14.452], [6.13, 8.276, 11.39], [5.612, 5.772, 14.322], [4.757, 1.265, 15.238], [7.772, 1.569, 14.764], [4.091, 4.258, 17.675]]}, "run_times": ["melt and quench of 2 cells with the learned potential PET-MAD, 64 runs (165 atoms): 2,073 to 5,273 s each on 4 vCPUs (AMD EPYC, Intel Xeon).", "r²SCAN relaxation, 128 runs (165 atoms): 131 to 2,076 s each on 16 vCPUs (AMD EPYC, Intel Xeon).", "HSE06 single point, 4 runs (165 atoms): 405 to 463 s each on 16 vCPUs (AMD EPYC)."]}